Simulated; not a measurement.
{"formula": "AgRuF6", "space_group": "P-31c", "property": "lattice thermal conductivity", "of": {"temperature_K": 300}, "method": {"name": "the phonons' Boltzmann equation with three-phonon, four-phonon and isotope scattering but none by spins, and wave-like tunnelling between branches, on forces from r²SCAN", "program": "The DFT code, phono3py 4.13 and FourPhonon 1.3, with our own scripts for the force constants", "known_error": "In our tests near 300 K, some in PBEsol, crystals that were too anharmonic for this method or had imaginary modes came out at 0.3 to 4 times the measured value."}, "notes": ["The crystal is taken as perfectly ordered, and any mixing of its elements on one kind of site, as in a solid solution, would usually lower the conductivity, and greatly if their masses differ widely.", "Wavevectors q are in the reciprocal axes of the conventional cell.", "The remaining notes are on the crystal's structure and ground state.", "r²SCAN can choose the wrong magnetic order, or give one to a crystal that really has none."], "caution": "Some of these results are doubtful; see the notes after them.", "values": {"conductivity_W_per_m_K": null}, "structure": {"cell": {"a": 5.176, "c": 10.136}, "sites": [["Ag", "2c", "1/3", "2/3", 0.25], ["Ru", "2b", 0, 0, 0], ["F", "12i", 0.0162, 0.3023, 0.6081]], "relaxed_in": "r²SCAN", "starting_structure": "a calculated one from the Alexandria database"}, "ground_state": {"method": "r²SCAN", "program": "dft", "energy_above_hull_meV_per_atom": 0, "magnetic_order": "antiferromagnetic"}, "notes_on_the_results": {"notes": ["The conductivity isn't settled, since at 300 K the calculated widths of its phonons are on average 19.9% of their frequencies, counting none as over 100%, and we trust this perturbation theory only up to 8%. Without four-phonon scattering, whose calculated rates are unsure once they are so high, the mean width would be 6.9%. The fitted force constants give no imaginary phonon.", "The solution itself came to 0.62 W/(m K), as a mean over directions. That and the figures below may be far off, and count as no values. In our tests, crystals that were too anharmonic mostly came out at 0.4 to 0.9 times their measured conductivities, but CuI at 4 times. The force constants were fitted to the forces in 44 randomly displaced supercells, with Born charges found by perturbation theory with PBEsol+U, on the crystal as relaxed in that, with a U of 3.5 eV on Ru.", "By direction, the solution came to 0.57 W/(m K) in the plane of a and b, and 0.72 along c.", "The forces are those of the antiferromagnetic state that was calculated, at 0 K. Its spins then have less symmetry than the crystal, so the fit averages the force constants over their domains, and misses the harmonic forces by 0.9%. Heat that the spins carry is left out, and so is their scattering of phonons. That scattering would lower the lattice's part, above all where the spins are disordered. In our test at 300 K, MnF₂, MnO and MnTe, and NiO and Fe₂O₃ with a U, came out at 0.7 to 1.4 times their measured conductivities, but Cr₂O₃ at 3.4 times.", "The heat capacity is 2.35 MJ/(m³ K). In displacements as large as classical thermal motion's, the cubic forces are 19% of the harmonic ones. The strongest bonds set that figure, which says little of a loosely held atom. Over all the modes, most of which carry little heat, the phonons' widths are on average 19.9% of their frequencies, and would be 6.9% without four-phonon scattering. Four-phonon collisions make 54% of the scattering of those that carry the heat.", "Half of the heat is carried by phonons below 24 cm⁻¹, and nine tenths below 270, in a spectrum that reaches 673 and whose widest gap runs from 294 to 548. Half is carried by free paths of over 2.7 nm, in modes that hold 1.2% of the heat capacity. Half is carried by phonons that are faster than 1.4 km/s, and half by those that live longer than 2.2 ps. These medians follow whichever modes still carry the heat, so more scattering can raise them.", "By frequency, in steps of 100 cm⁻¹ from zero, the shares of the heat are 79, 5, 8, 0, 0, 1 and 8%. By branch, counted from the lowest at each wavevector, the first 6 carry 21, 25, 20, 4, 2 and 1%, and the other 42 together 27%.", "These are the 8 modes with the largest shares of the heat on this mesh of 405 wavevectors, each with its number of equivalent wavevectors, its frequency, speed and lifetime, and their joint share: branch 2 at q = (1/9, 0, 1/5), ×12, 13 cm⁻¹, 2.1 km/s, 6.4 ps, 11.2%; branch 3 at q = (1/9, 0, 1/5), ×12, 27 cm⁻¹, 2.6 km/s, 2.2 ps, 6.0%; branch 1 at q = (1/9, 0, 1/5), ×12, 10 cm⁻¹, 1.4 km/s, 6.0 ps, 5.0%; branch 3 at q = (1/9, 0, 0), ×6, 18 cm⁻¹, 2.1 km/s, 4.7 ps, 5.0%; branch 3 at q = (0, 0, 1/5), ×2, 16 cm⁻¹, 2.3 km/s, 9.4 ps, 3.4%; branch 2 at q = (1/9, 0, 0), ×6, 14 cm⁻¹, 1.7 km/s, 3.1 ps, 2.2%; branch 2 at q = (2/9, 0, 1/5), ×12, 22 cm⁻¹, 1.6 km/s, 2.7 ps, 2.0%; branch 1 at q = (1/9, 0, 0), ×6, 5 cm⁻¹, 0.71 km/s, 13 ps, 1.6%. The modes nearest Γ also stand for the longer waves that the mesh misses, so their shares, and those of the lowest frequencies, depend on the mesh. The four-phonon rates are sampled at random, so the lifetime and share of a mode that is scattered mostly that way can be far off.", "It would be 63% higher without four-phonon scattering, the same with one isotope of each element, and 1% higher by relaxation times. Tunnelling between modes gives 68% of it, or 0.42 W/(m K), which is left out of the shares of the heat above. Our own correction for the longest sound waves, which phono3py's mesh samples poorly, gives 4% of the conductivity. In grains of 100 nm, whose walls scatter every phonon, it is 0.61 W/(m K), or 98% as much. That includes 0.42 W/(m K) of tunnelling, which was calculated again with the walls' scattering added to the modes' widths. Of the heat in those grains, tunnelling aside, half is carried below 26 cm⁻¹ and nine tenths below 282, and the lowest three branches carry 64%. With tunnelling, the conductivity within such a grain is 0.56 W/(m K) along a, 0.56 along b and 0.71 along c. Tunnelling isn't calculated again for the mean values without four-phonon scattering and with one isotope of each element, but is held at 0.42 W/(m K).", "By the fitted force constants, the lowest optical mode at Γ is 48 cm⁻¹, with 50% of its kinetic energy on F and 50% on Ag; and the lowest mode of the waves that double the cell, at M, is 22 cm⁻¹, with 39% of its kinetic energy on Ag, 32% on F and 29% on Ru. Under 40 cm⁻¹ the fit can be off by tens of cm⁻¹, and can hide a weak instability. A mode can be low because its atoms are heavy, so these shares needn't show which atom is held most loosely.", "At 300 K its phonons are strongly damped. Heat then also shifts their frequencies, which is left out, and can change the value by a third or more.", "A separate calculation of its harmonic spectrum, by frozen waves, found no imaginary mode at its own wavevectors.", "The remaining notes are on the crystal's structure and ground state.", "Without a U, the gap in r²SCAN of a compound with moments on an open d shell can be several times too narrow.", "The ground state leaves out spin–orbit coupling, which is strong on Ru, and can change or remove the moments, and with them the order and any gap."]}, "run_times": {"this_property": ["Drawing of randomly displaced supercells: 2 s on 4 vCPUs (Intel Xeon).", "r²SCAN single point, 48 runs (spin-polarised): from 35 s (128 atoms, 4 k-points) to 3.7 min (160 atoms, 9 k-points) on 16 vCPUs, summing to 58 min.", "PBEsol+U single point (32 atoms, 24 k-points, spin-polarised): 19 s on 4 vCPUs (AMD EPYC).", "PBEsol+U single point, 2 runs (32 atoms, spin-polarised): 24 s (90 k-points) and 30 s (96 k-points) on 16 vCPUs (AMD EPYC).", "PBEsol+U relaxation, 2 runs (32 atoms, spin-polarised): 26 s (24 k-points, 7 steps) and 29 s (54 k-points, 2 steps) on 16 vCPUs (AMD EPYC).", "PBEsol+U single point with band energies, 3 runs (32 atoms, 90 k-points, spin-polarised): from 23 s (bands at 10 k-points) to 70 s (bands at 116 k-points) on 16 vCPUs (AMD EPYC), summing to 2.3 min.", "PBEsol+U DFPT permittivity and Born charges with their ground state (32 atoms, 54 k-points, further k-points of its own for the field's response, spin-polarised): 4.5 min on 16 vCPUs (AMD EPYC).", "phono3py and FourPhonon, phonon Boltzmann transport with three-phonon scattering and randomly sampled four-phonon processes, after a fit of force constants to given forces (16 atoms, 405 three-phonon q-points): 2.9 min on 16 vCPUs (AMD EPYC).", "Together these used 18 vCPU-hours."]}}